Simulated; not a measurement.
{"property": "core-level binding energies and their shifts (XPS)", "surface": "bare Si(111), with adatoms and rest atoms (2×2)", "species": "SiMe3(NMe2) ((dimethylamino)trimethylsilane), adsorbed whole. Its N is bonded to 1 Si of the surface.", "structure_from": "r²SCAN+rVV10 in our DFT code relaxed it, after a search with a learned potential. It's the lowest structure found in which the adsorbate stays whole, and its reactions, which may lead lower, weren't searched for. In that functional it lies at -1.55 eV from the clean slab and the free adsorbate.", "series": ["Core levels after adsorption of SiMe3(NMe2) on Si(111), changing how the surface is ended"], "slab": "The slab was cut from the bulk crystal, with 3 bilayers, adatoms on T4 sites and an H-capped back. The lowest bilayer and its H are held. Here its cell has 76 Si, 27 H, 5 C and N in all, on 1.54 nm², which makes 0.65 of the added species per nm². The (2×2) pattern is a model of the real face's larger 7×7 reconstruction.", "definition": "A binding energy is the energy that takes one electron out of that atom's core shell, with the other electrons relaxed and the nuclei held, as in the main line of an X-ray photoelectron spectrum (XPS). It counts from the clean face's vacuum level, with the substrate's own lines held where they are on the clean face, as spectra are aligned in practice. A measured spectrum counts from the sample's Fermi level, and so lies several eV lower, so it's the distances between the lines here, the substrate's included, that compare with one. A shift is this line less the other, so that a positive one is a higher binding energy. Its initial-state part is the change in the depth of the shell's Kohn–Sham level without a hole, and its final-state part is the rest, which is negative where the hole is better screened. Satellites, multiplets and vibrations are left out.", "method": "Plane-wave PAW DFT in VASP 6.6.1, in r²SCAN, HSE06 and PBEsol, all on that one structure, with a cutoff of 450 eV, real-space projectors, Gaussian smearing of 0.05 eV, a shifted 2×2 mesh, and the Coulomb kernel cut off across the vacuum. The PAW files are Si_GW, H, C and N_GW. Each energy is the difference of two self-consistent total energies, with and without the hole (ΔSCF). The hole is spherical and has no spin, and the rest of the core is frozen. The runs have no spin. The electron leaves the slab. Our own classical correction turns the thin slab, with a hole in every cell, into a thick solid with one hole. It treats the hole as a charge in a layered dielectric (after Komsa and Pasquarello, Phys. Rev. Lett. 110, 095505, 2013), whose permittivity is the slab's own answer to a field in r²SCAN. With a hole the bands' fillings are held, with few or no empty bands, so VASP's warnings of too few bands and of their order are expected. The energy is minimised until a step gains under 3 meV, or for at most 16 steps (twice, if those still gain over 30), in PBEsol from the ground state's orbitals, and then in each other functional from the last one's. That aims at the state which grows out of the ground state, though where the hole pulls an empty level down, electrons can drift into it. HSE06 took one point of that mesh, plus r²SCAN's change from there to the whole mesh. Charges are Bader's, from critic2, and count the hole's own. They're only a rough guide to a shift, since a hole makes its atom's basin swell, and the border between two atoms of one element moves easily. So a species' gain of Bader electrons overstates what the hole draws from the slab, most of all where its atom is bonded to the surface. A bond here is a distance within about 0.4 Å of the sum of two covalent radii.", "scale": "The calculation gives only differences, so each functional is made to match one measured line of each element, which no shift depends on: Si 2p3/2 at 107.1 eV in SiH4 gas (our estimate from the 107.3 eV that Ozaki et al., 2016 give for Si 2p, which we take for the doublet's centre); N 1s at 405.52 eV in NH3 gas (as given by Jana and Herbert, 2023); C 1s at 290.84 eV in CH4 gas (as given by Wang and Chong, 2025).", "known_errors": "Our lab check was on bare and ended faces of Si, Ge, diamond and SiC, small organic molecules on Si and Ge, and bare III–V faces. r²SCAN missed 31 measured shifts between two lines of one element in one sample by 0.12 eV on average, or 25% of their mean size (HSE06 by 0.12 eV and PBEsol by 0.14 eV), and by 0.6 at most, and had the right sign in 24 of the 25 of 0.2 eV or more. It missed 6 distances between lines of unlike elements by 0.17 eV on average, or 0.06% (HSE06 by 0.16 eV and PBEsol by 0.24 eV), and by 0.3 at most. In a change of those from one species or surface to another it missed by 0.23 eV, or 25% of the changes' mean size. That met our own marks. It had no case like this one, with such a species on this sort of substrate, so these values' errors may be larger. On the molecules by which we chose the PAW files, r²SCAN's shifts differed on average from those of all-electron PySCF, whose whole core relaxes, by 0.18 eV for Si (7%; 6 molecules; 0.11 eV in the final-state part alone), 0.04 eV for N (1%; 8 molecules; 0.02 eV in the final-state part alone) and 0.05 eV for C (1%; 10 molecules; 0.03 eV in the final-state part alone). In tests on a few insulators and semiconductors, a line moved by 0.03 eV on average and 0.16 at most with the holes twice as far apart, at the same coverage (21 holes, in PBEsol); by 0.03 eV on average and 0.10 at most with a thicker slab (9 holes, in PBEsol); by 0.01 eV on average and 0.08 at most with a finer k-mesh (15 holes, in PBEsol); by 0.03 eV on average and 0.13 at most with a cutoff of 600 eV and exact projectors (9 holes, in r²SCAN). No shift of a surface species from a free molecule was checked against measurements, and such a one also has the error of the face's vacuum level. The lines are for this coverage, and include the field of the species in the other cells. In three PBEsol tests outside metals, a quarter of the coverage moved a line by 0.14 to 0.37 eV, or 14 to 27% of the species' change to the vacuum level. A line also depends on its structure: bonds 0.02 Å shorter moved one molecule's Hf 4f by 0.22 eV.", "substrate": {"about": "Its own lines are of a hole on one atom near the clean slab's middle, which is only 4 Å under its outermost atoms, moved by their initial-state shifts to the mean of that element's atoms there.", "binding_energy_eV": {"Si 2p3/2": {"r²SCAN": 104.08, "HSE06": 104.1, "PBEsol": 104.23}}, "electronic_permittivity_in_the_slab's_middle_in_r²SCAN": 14.3, "change_of_the_vacuum_level_from_the_clean_face's_in_r²SCAN_eV": -1.45}, "lines": [{"line": "Si 2p3/2", "atom": "Si1", "which_is": "Si in SiMe3(NMe2), bonded to 3 C and N", "atoms_like_it_with_itself": 1, "bond_lengths_ang": {"C": [1.85, 1.85, 1.87], "N": [1.86]}, "height_over_the_clean_face's_outermost_heavy_atom_ang": 2.9, "binding_energy_eV": {"r²SCAN": 106.84, "HSE06": 106.85, "PBEsol": 106.76}, "shifts": [{"from": "the substrate's own line", "eV": {"r²SCAN": 2.77, "HSE06": 2.74, "PBEsol": 2.53}, "initial-state_part_in_r²SCAN_eV": 1.06, "final-state_part_in_r²SCAN_eV": 1.71}, {"from": "free SiMe3(NMe2)'s Si bonded to N and 3 C", "eV": {"r²SCAN": 0.99, "HSE06": 0.97, "PBEsol": 0.9}, "initial-state_part_in_r²SCAN_eV": 2.36, "final-state_part_in_r²SCAN_eV": -1.37}], "in_r²SCAN": {"bader_charge_without_and_with_the_hole_e": [2.83, 1.97], "species'_gain_of_bader_electrons_with_the_hole": 0.14, "correction_for_the_hole's_images_already_included_eV": 2.5}}, {"line": "N 1s", "atom": "N2", "which_is": "N in SiMe3(NMe2), bonded to 2 C and Si, and to Si of the surface", "atoms_like_it_with_itself": 1, "bond_lengths_ang": {"C": [1.49, 1.49], "Si": [1.86], "surface Si": [1.96]}, "height_over_the_clean_face's_outermost_heavy_atom_ang": 2.0, "binding_energy_eV": {"r²SCAN": 405.45, "HSE06": 405.49, "PBEsol": 405.49}, "shifts": [{"from": "free SiMe3(NMe2)'s N bonded to 2 C and Si", "eV": {"r²SCAN": 1.71, "HSE06": 1.73, "PBEsol": 1.6}, "initial-state_part_in_r²SCAN_eV": 3.9, "final-state_part_in_r²SCAN_eV": -2.19}], "in_r²SCAN": {"bader_charge_without_and_with_the_hole_e": [-1.61, -1.39], "species'_gain_of_bader_electrons_with_the_hole": 0.2, "correction_for_the_hole's_images_already_included_eV": 2.28}}, {"line": "C 1s", "atom": "C3", "which_is": "C in SiMe3(NMe2), bonded to 3 H and N", "atoms_like_it_with_itself": 2, "bond_lengths_ang": {"H": [1.09, 1.09, 1.09], "N": [1.49]}, "height_over_the_clean_face's_outermost_heavy_atom_ang": 2.3, "binding_energy_eV": {"r²SCAN": 291.59, "HSE06": 291.59, "PBEsol": 291.48}, "shifts": [{"from": "free SiMe3(NMe2)'s C bonded to 3 H and N", "eV": {"r²SCAN": 0.43, "HSE06": 0.41, "PBEsol": 0.34}, "initial-state_part_in_r²SCAN_eV": 2.17, "final-state_part_in_r²SCAN_eV": -1.74}], "in_r²SCAN": {"bader_charge_without_and_with_the_hole_e": [0.27, -0.83], "species'_gain_of_bader_electrons_with_the_hole": 0.18, "correction_for_the_hole's_images_already_included_eV": 2.34}}, {"line": "C 1s", "atom": "C4", "which_is": "C in SiMe3(NMe2), bonded to 3 H and Si", "atoms_like_it_with_itself": 2, "bond_lengths_ang": {"H": [1.09, 1.09, 1.09], "Si": [1.85]}, "height_over_the_clean_face's_outermost_heavy_atom_ang": 2.4, "binding_energy_eV": {"r²SCAN": 289.8, "HSE06": 289.79, "PBEsol": 289.78}, "shifts": [{"from": "free SiMe3(NMe2)'s C bonded to 3 H and Si", "eV": {"r²SCAN": 0.1, "HSE06": 0.07, "PBEsol": 0.02}, "initial-state_part_in_r²SCAN_eV": 1.61, "final-state_part_in_r²SCAN_eV": -1.51}], "in_r²SCAN": {"bader_charge_without_and_with_the_hole_e": [-0.79, -1.45], "species'_gain_of_bader_electrons_with_the_hole": 0.12, "correction_for_the_hole's_images_already_included_eV": 2.42}}, {"line": "C 1s", "atom": "C5", "which_is": "C in SiMe3(NMe2), bonded to 3 H and Si", "atoms_like_it_with_itself": 1, "bond_lengths_ang": {"H": [1.09, 1.09, 1.09], "Si": [1.87]}, "height_over_the_clean_face's_outermost_heavy_atom_ang": 4.7, "binding_energy_eV": {"r²SCAN": 290.59, "HSE06": 290.58, "PBEsol": 290.56}, "shifts": [{"from": "free SiMe3(NMe2)'s C bonded to 3 H and Si (the one at 289.62 eV in r²SCAN, 1.88 Å from its heavy neighbour)", "eV": {"r²SCAN": 0.96, "HSE06": 0.93, "PBEsol": 0.87}, "initial-state_part_in_r²SCAN_eV": 2.07, "final-state_part_in_r²SCAN_eV": -1.11}], "in_r²SCAN": {"bader_charge_without_and_with_the_hole_e": [-0.73, -1.4], "species'_gain_of_bader_electrons_with_the_hole": 0.14, "correction_for_the_hole's_images_already_included_eV": 2.77}}, {"line": "Si 2p3/2", "atom": "Si6", "which_is": "surface Si bonded to 4 Si, and to N of the species", "atoms_like_it_with_itself": 1, "bond_lengths_ang": {"Si": [2.43, 2.43, 2.44, 2.52], "species N": [1.96]}, "height_over_the_clean_face's_outermost_heavy_atom_ang": 0.1, "binding_energy_eV": {"r²SCAN": 105.11, "HSE06": 105.19, "PBEsol": 105.16}, "shifts": [{"from": "the substrate's own line", "eV": {"r²SCAN": 1.03, "HSE06": 1.09, "PBEsol": 0.93}, "initial-state_part_in_r²SCAN_eV": 1.1, "final-state_part_in_r²SCAN_eV": -0.07}], "in_r²SCAN": {"bader_charge_without_and_with_the_hole_e": [0.38, -0.42], "correction_for_the_hole's_images_already_included_eV": 1.91}}], "agreement_of_the_functionals": {"shifts_whose_sign_they_agree_on": 6, "shifts_whose_sign_they_disagree_on": 0, "other_shifts_within_0.1_eV_of_zero_in_one_or_more": 1, "their_mean_span": "0.13 eV, or 11% of the shifts' mean size"}, "clean_face's_top_atoms'_binding_energies_in_r²SCAN_eV": ["Si bonded to 4 Si, 0.0 Å deep: 104.58", "Si bonded to 3 Si, 0.7 Å deep: 103.16", "Si bonded to 4 Si, 1.3 Å deep: 104.15", "Si bonded to 4 Si, 1.8 Å deep: 104.14"], "structure": {"about": "In Å, with z along the outward normal. The atoms with lines are numbered, and the rest of the species and the slab's nearest atoms follow.", "cell_ang": [[13.315, 0.0, 0.0], [-6.657, 11.531, 0.0], [0.0, 0.0, 26.0]], "atoms": ["Si1 0.00 0.00 0.00", "N2 0.87 -1.38 -0.90", "C3 0.27 -2.70 -0.56", "C4 -1.78 0.02 -0.52", "C5 0.13 -0.39 1.82", "Si6 0.77 -1.21 -2.85", "C 0.88 1.58 -0.39", "H 0.85 1.82 -1.45", "H 0.35 2.39 0.13", "H 1.92 1.60 -0.05", "H -2.32 0.67 0.17", "H -2.26 -0.96 -0.50", "H -1.90 0.45 -1.52", "H -0.42 -1.29 2.10", "H -0.31 0.44 2.37", "H 1.16 -0.50 2.17", "C 2.32 -1.41 -0.56", "H 2.80 -0.48 -0.86", "H 2.80 -2.23 -1.10", "H 2.45 -1.57 0.52", "H -0.78 -2.72 -0.85", "H 0.37 -2.89 0.51", "H 0.79 -3.48 -1.11", "Si -1.27 -1.22 -4.16", "Si 1.81 0.56 -4.16", "Si 1.80 -2.98 -4.16", "Si 0.78 -1.21 -5.36", "Si -1.44 2.63 -3.63", "Si -2.47 0.81 -4.71", "Si 0.65 2.61 -4.71"]}, "run_times": ["the ground state of a slab in VASP, in PBEsol and then r²SCAN, with its answer to a field (109 atoms): 1,424 s on 16 vCPUs (AMD EPYC).", "the ground state of a slab in VASP, in PBEsol and then r²SCAN and then HSE06 (109 atoms): 884 s on 16 vCPUs (AMD EPYC).", "a core hole of a slab in VASP, in PBEsol and then r²SCAN, 6 runs (109 atoms): 414 to 552 s each on 16 vCPUs (AMD EPYC, Intel Xeon).", "a core hole of a slab in VASP, in PBEsol and then r²SCAN and then HSE06, 6 runs (109 atoms): 605 to 1,279 s each on 16 vCPUs (AMD EPYC, Intel Xeon)."]}